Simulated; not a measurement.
{"formula": "Ni2Pt5Cu2", "space_group": "C2/m", "property": "relaxed structure and formation energy", "method": {"name": "r²SCAN", "program": "dft", "known_error": "On magnetic metals in our tests, it missed measured formation enthalpies by 0.08 eV per atom and volumes by 2% on average. Its competing phases and elements may have used any of our builds. Put on one zero, their energies agreed within 0.13 meV per atom in nine of ten, but about one magnetic run in fifty ended in another state."}, "notes": ["A learned potential took the relaxation's first steps, and DFT finished it. No distortion of lower symmetry was looked for, except any that an order of spins or orbitals brings, so the crystal may be unstable against one.", "The values with spin–orbit coupling rest on a further run, with no atom moved and the spins started along c. All the others leave it out.", "The hull is built from a list of measured and predicted phases of these elements, in the same method. Most of those were relaxed by a learned potential and then loosely by DFT, which in a few left the potential's cell as it was.", "In our tests the cohesive energies of 22 transition metals missed by 0.4 eV per atom on average, and a compound carries its elements' errors in proportion.", "The states at the Fermi level are averaged over about 0.1 eV.", "A label such as Pt1 counts that element's sites, in the structure's order.", "The formation energy is relative to ferromagnetic fcc Ni, fcc Pt and fcc Cu.", "Our list of phases has no other structure of this formula, so none was compared.", "r²SCAN can give a metal moments that are too large, or that the real one lacks, and can choose the wrong order."], "structure": {"cell": {"a": 8.466, "b": 3.769, "c": 8.095, "beta": 108.24}, "sites": [["Ni", "4i", 0.3324, 0, 0.1115], ["Pt", "2a", 0, 0, 0], ["Pt", "4i", 0.0017, 0, 0.3363], ["Pt", "4i", 0.3289, 0, 0.7805], ["Cu", "4i", 0.3335, 0, 0.4454]], "relaxed_in": "r²SCAN", "before_relaxation": {"source": "a calculated one from the Alexandria database", "space_group": "C2/m", "cell": {"a": 8.541, "b": 3.797, "c": 8.164, "beta": 107.87}, "sites": [["Ni", "4i", 0.3316, 0, 0.1115], ["Pt", "2a", 0, 0, 0], ["Pt", "4i", 0.0004, 0, 0.3356], ["Pt", "4i", 0.3298, 0, 0.7806], ["Cu", "4i", 0.3329, 0, 0.4453]]}}, "values": {"formation_energy_eV_per_atom": -0.092, "energy_above_hull_meV_per_atom": 61, "cohesive_energy_eV_per_atom": 5.15, "band_gap_eV": 0.0, "states_at_fermi_level_per_eV_per_atom": 1.04, "unenhanced_sommerfeld_coefficient_mJ_per_K2_per_mol_of_atoms": 2.45, "density_g_per_cm3": 16.52, "volume_Å3_per_atom": 13.63, "magnetic_order": "ferromagnetic", "kind_of_order_is_decided_in_this_method": true, "net_moment_μB_per_formula_unit": 3.22, "formation_energy_with_spin_orbit_eV_per_atom": -0.085, "band_gap_with_spin_orbit_eV": 0.0, "states_at_fermi_level_with_spin_orbit_per_eV_per_atom": 1.07, "dimensions_of_bonding": 3, "is_polar": false, "nearest_neighbours_Å": {"Ni–Pt": 2.63, "Pt–Cu": 2.66, "Pt–Pt": 2.66}, "neighbours": {"Ni": "9 Pt at 2.63 to 2.72 Å, 2 Ni at 2.68 Å and 1 Cu at 2.70 Å [cuboctahedron]", "Pt1": "6 Ni (2 at 2.67 and 4 at 2.68 Å) and 6 Pt (4 at 2.68 and 2 at 2.72 Å) [cuboctahedron]", "Pt2": "5 Pt (2 at 2.66, 2 at 2.71 and 1 at 2.72 Å), 5 Cu (2 at 2.66 and 3 at 2.67 Å) and 2 Ni at 2.70 Å [cuboctahedron]", "Pt3": "4 Ni (2 at 2.63, 1 at 2.67 and 1 at 2.72 Å), 5 Pt (1 at 2.66, 2 at 2.68 and 2 at 2.71 Å) and 3 Cu (2 at 2.69 and 1 at 2.73 Å) [cuboctahedron]", "Cu": "8 Pt at 2.66 to 2.73 Å, 3 Cu (2 at 2.67 and 1 at 2.68 Å) and 1 Ni at 2.70 Å [cuboctahedron]"}, "lowest_mixture_of_other_formulas": [{"formula": "PtCu", "space_group": "R-3m", "share_of_atoms": 0.444, "formation_energy_eV_per_atom": -0.184, "structure_is_from": "the Materials Project"}, {"formula": "NiPt2", "space_group": "I4/mmm", "share_of_atoms": 0.333, "formation_energy_eV_per_atom": -0.125, "structure_is_from": "Alexandria"}, {"formula": "NiPt", "space_group": "P4/mmm", "share_of_atoms": 0.222, "formation_energy_eV_per_atom": -0.132, "structure_is_from": "the Materials Project"}], "energy_above_that_mixture_meV_per_atom": 61}, "run_times": {"relaxation_and_ground_state": ["The learned potential PET-OMat, first guess at the structure, which DFT may not use (9 atoms): 7 s on 4 vCPUs (Intel Xeon).", "r²SCAN single point, 2 runs (9 atoms): 25 s (384 k-points, light settings) and 27 s (72 k-points, spin-polarised) on 4 vCPUs (Intel Xeon).", "r²SCAN single point, 16 runs (spin-polarised): from 16 s (9 atoms, 384 k-points, light settings) to 2.2 min (18 atoms, 192 k-points, light settings) on 16 vCPUs, summing to 12 min.", "r²SCAN relaxation, 2 runs (spin-polarised): 32 s (9 atoms, 300 k-points, 5 steps) and 2.1 min (18 atoms, 392 k-points, 6 steps) on 16 vCPUs (Intel Xeon).", "r²SCAN single point with band energies, 2 runs (9 atoms, 784 k-points, bands at 273 k-points, spin-polarised): 66 to 72 s each on 16 vCPUs (Intel Xeon).", "r²SCAN single point with density of states (9 atoms, 144 k-points, 1,152-point k-mesh for the density of states, spin-polarised): 16 s on 16 vCPUs (Intel Xeon).", "r²SCAN+SOC single point with density of states (9 atoms, 144 k-points, 1,152-point k-mesh for the density of states): 47 s on 16 vCPUs (AMD EPYC).", "Together these used 4.8 vCPU-hours."]}}